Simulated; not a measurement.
{"formula": "CdZnS2", "space_group": "Pmc2_1", "property": "Seebeck coefficient against doping and temperature", "of": {"carriers": "holes"}, "method": {"name": "Boltzmann equation at a constant relaxation time, on HSE06's bands with spin–orbit coupling, as our own script fitted them to its levels and r²SCAN's", "program": "The DFT code and BoltzTraP2 26.3.1"}, "notes": ["BoltzTraP2 interpolated the bands from 131 k-points that symmetry leaves distinct, and misses further points near the edges by about 1 meV.", "Each mass is that of one parabolic band with as many holes and the same conductivity or Seebeck coefficient.", "The values without an axis are for grains of all orientations side by side.", "While one sign of carrier conducts, the coefficient depends on how the relaxation time changes with energy, and not on its length. The second set of values has scattering in proportion to the density of states, which in doped crystals missed measurements by more, nearly always falling short, and sometimes had the wrong sign.", "Doping only moves the Fermi level in the static crystal's bands, which is crude at 10²¹ per cm³. Phonon drag and polarons are left out, and whether the crystal can be so doped or so heated isn't calculated.", "The remaining notes are on the crystal's structure and ground state.", "The gap in r²SCAN is typically 20 to 30% too narrow, by our tests."], "caution": "Some of these results are doubtful; see the notes after them.", "values": {"net_doping_per_cm3": [1e+18, 1e+19, 1e+20, 1e+21], "seebeck_coefficient_microvolt_per_K": {"300 K": [497, 305, 149, 65], "600 K": [637, 440, 257, 115], "900 K": [713, 515, 323, 154]}, "seebeck_coefficient_with_scattering_by_density_of_states_microvolt_per_K": {"300 K": [413, 222, 73, 37], "600 K": [535, 339, 162, 67], "900 K": [614, 416, 229, 94]}, "seebeck_coefficient_by_axis_microvolt_per_K": {"a": {"300 K": [472, 279, 124, 59], "600 K": [606, 410, 230, 109], "900 K": [692, 494, 305, 152]}, "b": {"300 K": [539, 345, 177, 66], "600 K": [662, 464, 274, 114], "900 K": [723, 525, 330, 150]}, "c": {"300 K": [533, 339, 174, 71], "600 K": [669, 472, 283, 124], "900 K": [734, 536, 341, 160]}}, "conductivity_over_relaxation_time_1e18_per_ohm_m_s": {"300 K": [0.031, 0.3, 2.6, 23], "600 K": [0.025, 0.25, 2.4, 23], "900 K": [0.024, 0.24, 2.3, 22]}, "conductivity_over_relaxation_time_by_axis_1e18_per_ohm_m_s": {"a": {"300 K": [0.056, 0.54, 4.0, 25], "600 K": [0.037, 0.36, 3.3, 25], "900 K": [0.03, 0.3, 2.9, 25]}, "b": {"300 K": [0.019, 0.2, 2.1, 22], "600 K": [0.021, 0.21, 2.2, 22], "900 K": [0.021, 0.21, 2.1, 21]}, "c": {"300 K": [0.017, 0.17, 1.8, 21], "600 K": [0.019, 0.19, 1.9, 21], "900 K": [0.02, 0.2, 2.0, 21]}}, "fermi_level_below_the_valence_band_top_eV": {"300 K": [-0.08, -0.02, 0.06, 0.22], "600 K": [-0.24, -0.12, 0.01, 0.21], "900 K": [-0.42, -0.24, -0.05, 0.18]}, "conductivity_mass_in_electron_masses": {"300 K": [0.91, 0.93, 1.1, 1.2], "600 K": [1.1, 1.1, 1.2, 1.2], "900 K": [1.2, 1.2, 1.2, 1.3]}, "seebeck_mass_in_electron_masses": {"300 K": [1.0, 1.1, 1.3, 2.2], "600 K": [1.5, 1.5, 1.7, 2.1], "900 K": [1.8, 1.8, 1.9, 2.1]}, "highest_power_factor_over_relaxation_time_1e10_W_per_m_K2_s": {"300 K": 9.6, "600 K": 30, "900 K": 53}, "doping_at_that_power_factor_per_cm3": {"300 K": 9e+20, "600 K": 1e+21, "900 K": 1e+21}, "seebeck_coefficient_at_that_power_factor_microvolt_per_K": {"300 K": 67, "600 K": 115, "900 K": 154}, "with_a_coefficient_of_at_least_100_microvolt_per_K": {"highest_power_factor_over_relaxation_time_1e10_W_per_m_K2_s": {"300 K": 7.8}, "doping_at_that_power_factor_per_cm3": {"300 K": 3e+20}, "seebeck_coefficient_at_that_power_factor_microvolt_per_K": {"300 K": 100}}, "gap_of_these_bands_eV": 2.61}, "structure": {"cell": {"a": 3.951, "b": 6.937, "c": 6.516}, "sites": [["Cd", "2a", 0, 0.1718, 0], ["Zn", "2b", 0.5, 0.338, 0.4961], ["S", "2a", 0, 0.1803, 0.3903], ["S", "2b", 0.5, 0.3533, 0.8548]], "relaxed_in": "r²SCAN", "starting_structure": "a calculated one from the Alexandria database"}, "ground_state": {"method": "r²SCAN", "program": "dft", "energy_above_hull_meV_per_atom": 13, "magnetic_order": "none"}, "notes_on_the_results": {"notes": ["The bands are r²SCAN's, corrected by a fit to HSE06's own levels at 42 k-points. Near the edges the fit misses a point that is left out of it by about 2 meV, on average.", "The bands have a gap of 2.61 eV, against a gap of 2.00 eV in r²SCAN with spin–orbit coupling.", "Within 0.3 eV of their top, the valence bands have maxima at Γ (one valley), at Γ (one valley, 0.08 eV lower) and at Γ (one valley, 0.15 eV lower).", "The highest power factor is sought among the dopings of 10¹⁷ to 10²¹ per cm³ that give the coefficient the carriers' own sign, and leave the Fermi level within 0.5 eV of the gap. At 600 and 900 K it is still rising at one of those limits. At 300 K its coefficient is under 100 μV/K in size, so the carriers' own conduction of heat would leave a poor thermoelectric."], "on_the_method": {"known_error": "In our only tests with gaps over 1 eV in r²SCAN, on three oxides and TiCoSb, whose gaps reach 2.2 eV, it fell short of all 14 measured coefficients, typically by a third."}}, "run_times": {"this_property": ["r²SCAN+SOC single point with band energies, 3 runs (8 atoms, 54 k-points): from 18 s (bands at 52 k-points) to 21 s (bands at 61 k-points) on 16 vCPUs (AMD EPYC), summing to 57 s.", "r²SCAN+SOC single point with band energies, 2 runs (8 atoms, 54 k-points): 22 s (bands at 4 k-points) and 24 s (bands at 12 k-points) on 4 vCPUs (AMD EPYC).", "Gaussian-process model of a hybrid's correction to the bands, 3 runs: 1 to 3 s each on 4 vCPUs (AMD EPYC), summing to 6 s.", "HSE06+SOC single point with band energies, 2 runs (8 atoms, 45 k-points, light settings): 2.5 min (bands at 12 k-points) and 2.9 min (bands at 18 k-points) on 16 vCPUs (AMD EPYC).", "BoltzTraP2, band interpolation and Boltzmann transport (8 atoms, 14 bands, 131 irreducible k-points): 15 s on 4 vCPUs (AMD EPYC).", "BoltzTraP2, band interpolation and search for valleys (8 atoms, 14 bands, 131 irreducible k-points): 15 s on 4 vCPUs (AMD EPYC).", "Together these used 1.8 vCPU-hours."]}}